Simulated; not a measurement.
{"material": "amorphous SiO₂/largely crystalline HfO₂ with an oxide layer of 50% Ga and 50% Sc, at 3.6×10¹⁴ cations/cm²", "family": "thinner and thicker dipole layers between amorphous silica and largely crystalline hafnia", "design": {"dopant": "Sc", "codopant": "Ga", "share": 50, "cations": 4}, "added_cations_1e14_per_cm2": {"Ga": 1.81, "Sc": 1.81}, "method": "Learned potentials made this structure. NEP89 quenched the two films, and PET-MAD relaxed them, and then, with every mass set to 25 u, melted the middle of the stack at 5000 K, held it at 3200 K for 4.5 ps, cooled it to 1400 K in 9 ps and then to 100 K, and relaxed it. r²SCAN at 500 eV (PAW, Γ point, dipole correction) then relaxed it for up to 12 steps, towards 0.12 eV/Å. Atoms tagged 0 stayed where the potentials put them, and those tagged 2 moved as one body. The undoped stacks' and crystalline oxides' values were calculated beforehand in the DFT code, with the same PAW files. A threshold shift is the vacuum step of a blank, which is the same stack with a layer of HfO₂, less this stack's. The blank's layer has as many cations as this one. What HSE06 adds to the blank is taken from a blank with eight. No cell was tested for whether bonds still join the silica to the hafnia.", "check_against_measurements": "At this dose the method failed its check. With La, Al and Y, mean shifts from the blank were 0.165 V off, where predicting no shift gives 0.166, though the three came out in the measured order. From the stack with no layer, which wasn't the check's zero, they were 0.05 V off. The measured values were interpolated or scaled from other doses, and the other elements and quantities are unchecked at this one. No measured shift was compared for Ga. Measured with Sc alone, in other stacks: −0.05 V for a whole film of its oxide, with fixed charge taken out (Adachi et al., ECS Transactions 11(4), 157, 2007).", "limits": "There is no silicon channel, gate metal or fixed charge, and the layer was put at the interface by hand. The potentials have no explicit long-range electrostatics. PET-MAD's energies favour large dipoles more than r²SCAN's do, so it probably exaggerates differences between layers. The slab's free faces can set its gap. The melt's height is fixed by an assumed volume for each oxide, which the added thickness mostly repeats.", "note": "This is one small glass. Its step scatters from glass to glass by 0.6 to 1.2 V, depending on the layer, so only the mean of many is a prediction. A state's shares are as the DFT code divides it among the atoms, and another division would give other shares.", "zero_of_the_shifts": "The blank only adds HfO₂ to HfO₂, which should shift nothing, yet its vacuum step lies 0.21 ± 0.05 V from that of the stack with no layer, for an unknown cause. So the zero of these shifts is unsure by about that much, and those from the blank were mostly more negative than the measured ones. This layer's mean shift is negative from the blank and positive from the stack with no layer, so the calculation doesn't show which way it moves a threshold.", "threshold_shift_of_all_cells_V": {"mean": -0.055, "standard_error": 0.077, "cells": 127, "mean_from_the_stack_with_no_layer": 0.153}, "r2SCAN": {"vacuum_step_hafnia_less_silica_eV": 0.497, "slab_gap_eV": 3.136, "highest_filled_state_shares": {"Si": 0.0, "O": 0.95, "Hf": 0.05, "Sc": 0.0, "Ga": 0.0}, "lowest_empty_state_shares": {"Si": 0.36, "O": 0.55, "Hf": 0.0, "Sc": 0.09, "Ga": 0.0}, "threshold_shift_V": -1.941, "largest_force_left_eV_per_angstrom": 0.12, "dopants": {"Ga": {"effective_coordination_number": 3.8, "oxygen_bond_angstrom": 1.842, "share_of_its_oxygens_on_Si": 0.57, "share_of_its_oxygens_on_Hf": 0.57}, "Sc": {"effective_coordination_number": 4.37, "oxygen_bond_angstrom": 2.053, "share_of_its_oxygens_on_Si": 0.78, "share_of_its_oxygens_on_Hf": 0.44}}, "Si_O_Si_bridges": 38, "oxygens_on_one_Si": 18, "O_O_bonds": 0}, "structure_from_the_learned_potentials": {"cell_angstrom": [10.5, 10.5, 28.0], "elements": "Si O O O O O O Si O Si O O Si O Si Si O O O O O O O Si O Si Si Si O Si O O Si O Si O O O Si Si O O O O O O Si Si O O O O O O Si Si O O O O O Si Si O O O O Si O Si O Si Hf O O Hf O O Hf Hf Hf O O Hf O O Hf O O O O O O Hf Hf O O Hf O O O O O O O O Hf O O Hf O O Hf Hf O O Hf O O O O O O Hf O Hf O O O Hf O O O Hf Hf Hf Hf O O O O O Hf Hf Sc Ga Sc O O Ga O O O O", "tags": "1110101010101110100110010101011000111110100101100001110011010011010000012111122211122211212122121112111211122212212212112221211112122121212122221111111111", "positions_angstrom": [[7.432, 2.613, 15.266], [1.668, 8.227, 9.608], [9.46, 9.242, 16.183], [4.388, 4.452, 6.323], [0.226, 5.529, 10.988], [7.135, 4.186, 6.256], [1.592, 2.707, 12.355], [8.097, 5.47, 6.632], [4.591, 1.8, 12.246], [2.338, 1.19, 6.067], [5.98, 1.319, 10.046], [5.652, 2.505, 7.7], [4.356, 7.579, 9.506], [8.024, 5.221, 10.716], [7.475, 10.47, 12.63], [0.326, 8.301, 8.692], [6.443, 9.541, 11.78], [5.387, 7.601, 8.301], [7.51, 8.94, 7.234], [4.1, 9.877, 13.014], [5.156, 3.785, 10.987], [2.685, 3.723, 8.035], [7.8, 0.941, 7.825], [0.645, 2.13, 11.214], [9.202, 10.196, 5.679], [8.268, 2.068, 10.734], [0.176, 9.542, 6.01], [1.914, 2.358, 13.969], [9.549, 5.746, 5.931], [4.774, 2.238, 10.707], [9.124, 4.81, 13.078], [5.148, 8.707, 6.039], [6.307, 1.23, 8.472], [0.181, 9.492, 7.624], [9.683, 10.089, 10.864], [3.38, 5.354, 13.092], [9.763, 8.774, 9.907], [3.568, 6.324, 9.959], [7.458, 4.65, 9.302], [5.132, 10.328, 6.295], [6.162, 2.69, 14.273], [1.743, 5.409, 6.095], [5.978, 4.854, 8.537], [9.619, 2.981, 11.283], [0.517, 6.892, 7.902], [3.478, 1.938, 9.785], [3.5, 6.929, 13.402], [0.481, 6.482, 6.328], [0.49, 7.967, 5.542], [2.345, 2.781, 5.61], [3.814, 0.568, 5.75], [4.432, 8.85, 10.447], [4.872, 7.466, 12.64], [8.841, 0.732, 10.058], [2.765, 4.144, 6.465], [6.256, 7.944, 6.97], [7.698, 3.041, 9.565], [2.232, 7.7, 12.674], [8.501, 5.274, 8.207], [1.961, 9.16, 16.362], [6.557, 0.323, 5.632], [7.849, 10.387, 6.563], [4.962, 8.946, 12.014], [6.196, 5.21, 13.516], [1.267, 0.123, 5.438], [0.994, 2.577, 9.712], [5.297, 0.058, 7.921], [2.272, 2.344, 8.781], [1.971, 1.234, 7.651], [5.749, 4.013, 7.146], [7.004, 6.656, 6.351], [9.41, 4.844, 11.545], [9.936, 2.175, 22.127], [4.755, 0.636, 18.335], [3.494, 2.785, 14.326], [0.507, 5.686, 18.368], [1.889, 0.453, 18.948], [3.538, 3.924, 22.554], [2.096, 7.422, 21.032], [4.687, 5.672, 22.12], [3.001, 4.034, 17.131], [8.928, 9.806, 12.283], [3.405, 7.467, 14.925], [9.934, 5.674, 22.136], [5.936, 5.673, 20.535], [5.978, 0.422, 22.501], [0.79, 2.108, 18.456], [10.354, 3.761, 17.481], [8.786, 7.425, 22.562], [9.791, 1.104, 17.846], [8.79, 0.431, 22.562], [4.133, 5.874, 17.541], [8.787, 3.923, 22.557], [4.685, 9.17, 22.126], [3.066, 0.084, 17.373], [0.686, 9.168, 20.55], [6.861, 1.85, 16.585], [4.851, 3.992, 12.999], [6.979, 9.232, 16.806], [0.729, 3.926, 22.5], [6.775, 7.436, 18.885], [7.572, 1.56, 12.101], [4.833, 3.52, 17.682], [3.214, 9.171, 20.738], [7.118, 3.926, 18.901], [0.964, 3.332, 14.834], [2.827, 7.366, 17.0], [8.465, 2.176, 20.738], [0.73, 0.424, 22.5], [7.351, 7.424, 21.028], [9.518, 6.67, 17.742], [3.538, 7.422, 22.553], [9.937, 9.174, 22.137], [6.026, 5.58, 18.23], [8.464, 9.176, 20.751], [3.21, 5.673, 20.737], [8.46, 0.245, 16.739], [0.693, 2.173, 20.545], [2.004, 3.976, 18.877], [1.707, 0.773, 14.107], [0.684, 5.677, 20.548], [3.217, 2.171, 20.743], [5.979, 3.929, 22.5], [6.095, 2.178, 18.455], [3.539, 0.42, 22.556], [5.908, 9.286, 18.463], [2.323, 2.088, 17.026], [7.269, 0.413, 18.839], [1.726, 5.605, 16.677], [7.352, 0.426, 21.034], [1.828, 7.192, 18.773], [8.463, 5.676, 20.747], [5.978, 7.419, 22.496], [8.283, 7.592, 16.488], [7.349, 3.926, 21.028], [4.932, 0.974, 14.084], [4.685, 2.173, 22.133], [4.099, 8.734, 17.826], [5.939, 2.179, 20.55], [6.805, 0.095, 14.087], [0.728, 7.425, 22.51], [5.939, 9.169, 20.543], [2.1, 3.922, 21.028], [2.101, 0.422, 21.029], [1.798, 6.76, 10.936], [7.818, 5.529, 14.185], [2.456, 9.483, 14.433], [0.498, 0.504, 11.271], [3.951, 0.124, 15.512], [9.928, 3.335, 15.747], [8.512, 7.084, 14.648], [6.849, 6.09, 16.597], [8.861, 1.744, 15.188], [8.18, 4.065, 15.426]]}, "structure_after_r2SCAN": {"cell_angstrom": [10.5, 10.5, 28.0], "elements": "Si O O O O O O Si O Si O O Si O Si Si O O O O O O O Si O Si Si Si O Si O O Si O Si O O O Si Si O O O O O O Si Si O O O O O O Si Si O O O O O Si Si O O O O Si O Si O Si Hf O O Hf O O Hf Hf Hf O O Hf O O Hf O O O O O O Hf Hf O O Hf O O O O O O O O Hf O O Hf O O Hf Hf O O Hf O O O O O O Hf O Hf O O O Hf O O O Hf Hf Hf Hf O O O O O Hf Hf Sc Ga Sc O O Ga O O O O", "tags": "1110101010101110100110010101011000111110100101100001110011010011010000012111122211122211212122121112111211122212212212112221211112122121212122221111111111", "positions_angstrom": [[7.317, 2.465, 15.301], [1.645, 8.219, 9.628], [9.233, 9.018, 16.536], [4.388, 4.452, 6.323], [0.211, 5.473, 10.952], [7.135, 4.186, 6.256], [1.559, 2.648, 12.336], [8.097, 5.47, 6.632], [4.549, 1.683, 12.236], [2.338, 1.19, 6.067], [5.982, 1.292, 10.043], [5.652, 2.505, 7.7], [4.354, 7.521, 9.504], [8.013, 5.211, 10.714], [7.411, 10.436, 12.637], [0.326, 8.301, 8.692], [6.399, 9.491, 11.775], [5.387, 7.601, 8.301], [7.51, 8.94, 7.234], [4.052, 9.781, 13.025], [5.129, 3.707, 10.996], [2.685, 3.723, 8.035], [7.8, 0.941, 7.825], [0.606, 2.103, 11.19], [9.202, 10.196, 5.679], [8.221, 2.047, 10.75], [0.176, 9.542, 6.01], [1.836, 2.233, 13.945], [9.549, 5.746, 5.931], [4.747, 2.166, 10.721], [9.128, 4.85, 13.091], [5.148, 8.707, 6.039], [6.307, 1.23, 8.472], [0.181, 9.492, 7.624], [9.622, 10.065, 10.848], [3.364, 5.259, 13.083], [9.724, 8.756, 9.877], [3.532, 6.264, 9.87], [7.459, 4.637, 9.306], [5.132, 10.328, 6.295], [6.055, 2.589, 14.295], [1.743, 5.409, 6.095], [5.978, 4.854, 8.537], [9.583, 2.952, 11.285], [0.517, 6.892, 7.902], [3.474, 1.893, 9.758], [3.477, 6.829, 13.412], [0.481, 6.482, 6.328], [0.49, 7.967, 5.542], [2.345, 2.781, 5.61], [3.814, 0.568, 5.75], [4.399, 8.761, 10.475], [4.856, 7.382, 12.664], [8.766, 0.707, 10.057], [2.765, 4.144, 6.465], [6.256, 7.944, 6.97], [7.684, 3.027, 9.562], [2.235, 7.607, 12.634], [8.501, 5.274, 8.207], [1.778, 9.019, 16.291], [6.557, 0.323, 5.632], [7.849, 10.387, 6.563], [4.935, 8.865, 12.044], [6.204, 5.089, 13.436], [1.267, 0.123, 5.438], [0.983, 2.58, 9.699], [5.297, 0.058, 7.921], [2.272, 2.344, 8.781], [1.971, 1.234, 7.651], [5.749, 4.013, 7.146], [7.004, 6.656, 6.351], [9.391, 4.833, 11.56], [9.693, 1.997, 22.14], [4.524, 0.471, 18.347], [3.408, 2.657, 14.314], [0.285, 5.509, 18.402], [1.665, 0.274, 18.944], [3.296, 3.746, 22.567], [1.853, 7.244, 21.045], [4.444, 5.494, 22.133], [2.76, 3.885, 17.138], [8.871, 9.783, 12.268], [3.319, 7.35, 14.928], [9.692, 5.496, 22.149], [5.693, 5.495, 20.548], [5.735, 0.244, 22.514], [0.588, 1.936, 18.488], [10.208, 3.592, 17.465], [8.544, 7.247, 22.576], [9.523, 1.017, 17.947], [8.547, 0.253, 22.575], [3.895, 5.711, 17.51], [8.545, 3.745, 22.57], [4.442, 8.992, 22.139], [2.845, -0.064, 17.376], [0.443, 8.989, 20.564], [6.656, 1.74, 16.598], [4.827, 3.888, 13.013], [6.671, 9.084, 16.789], [0.486, 3.748, 22.513], [6.562, 7.263, 18.832], [7.531, 1.534, 12.117], [4.59, 3.359, 17.706], [2.971, 8.993, 20.751], [6.877, 3.744, 18.92], [0.844, 3.165, 14.803], [2.586, 7.206, 17.006], [8.223, 1.997, 20.751], [0.487, 0.246, 22.514], [7.109, 7.246, 21.042], [9.226, 6.417, 17.871], [3.295, 7.244, 22.566], [9.694, 8.996, 22.151], [5.771, 5.375, 18.241], [8.222, 8.998, 20.764], [2.967, 5.495, 20.75], [8.22, 0.07, 16.874], [0.45, 1.995, 20.558], [1.795, 3.805, 18.892], [1.631, 0.647, 14.026], [0.441, 5.499, 20.562], [2.974, 1.993, 20.757], [5.736, 3.751, 22.514], [5.856, 2.019, 18.469], [3.296, 0.242, 22.57], [5.643, 9.119, 18.474], [2.102, 1.919, 17.017], [7.037, 0.234, 18.83], [1.492, 5.457, 16.672], [7.11, 0.247, 21.047], [1.591, 7.033, 18.762], [8.221, 5.497, 20.761], [5.735, 7.241, 22.51], [7.982, 7.407, 16.674], [7.106, 3.748, 21.042], [4.81, 0.875, 14.122], [4.442, 1.994, 22.146], [3.836, 8.576, 17.85], [5.696, 2.001, 20.563], [6.72, 0.036, 14.081], [0.486, 7.247, 22.523], [5.696, 8.99, 20.557], [1.858, 3.744, 21.041], [1.859, 0.243, 21.043], [1.784, 6.697, 10.918], [7.769, 5.427, 14.243], [2.375, 9.353, 14.426], [0.446, 0.479, 11.207], [3.807, 0.004, 15.526], [9.825, 3.125, 15.751], [8.342, 6.994, 14.818], [6.619, 5.804, 16.6], [8.721, 1.553, 15.274], [8.113, 3.897, 15.381]]}, "run_times": ["melt and quench of 2 cells with the learned potential PET-MAD, 64 runs (154 atoms): 1,962 to 5,348 s each on 4 vCPUs (AMD EPYC, Intel Xeon).", "r²SCAN relaxation, 128 runs (154 atoms): 89 to 797 s each on 16 vCPUs (AMD EPYC, Intel Xeon).", "HSE06 single point, 4 runs (154 atoms): 390 to 873 s each on 16 vCPUs (AMD EPYC, Intel Xeon)."]}